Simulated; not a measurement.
{"formula": "PbY2CoO6", "space_group": "P2_1/c", "property": "magnetic ground state among collinear orders", "method": {"name": "r²SCAN+U (U = 2.3 eV on Co)", "program": "dft", "known_error": "On oxides and halides with a U in our tests, it told rightly whether a magnet has a net moment or is an antiferromagnet in 158 of 184, missed measured ordered moments by 0.3 μB on average, and gave an order to 10 of 11 that really have none. Its competing phases and elements may have used any of our builds. Put on one zero, their energies agreed within 0.13 meV per atom in nine of ten, but about one magnetic run in fifty ended in another state."}, "notes": ["The moments are spins alone, and a site's is that within a sphere whose radius is about 0.4 of its atom's shortest bond.", "The values with spin–orbit coupling rest on a further run, with no atom moved and the spins started along c. All the others leave it out.", "In our tests on oxides, the gap in r²SCAN with a U missed measured ones by 0.5 eV on average, and was about as often too wide as too narrow."], "caution": "Some of these results are doubtful; see the notes after them.", "structure": {"cell": {"a": 5.428, "b": 5.751, "c": 9.594, "beta": 122.02}, "sites": [["Pb", "2a", 0, 0, 0], ["Y", "4e", 0.2861, 0.0696, 0.756], ["Co", "2d", 0.5, 0, 0.5], ["O", "4e", 0.1064, 0.0655, 0.2499], ["O", "4e", 0.2788, 0.6934, 0.0804], ["O", "4e", 0.3854, 0.1976, 0.069]], "relaxed_in": "r²SCAN+U (U = 2.3 eV on Co)", "starting_structure": "a calculated one from the Open Quantum Materials Database"}, "values": {"magnetic_order": "antiferromagnetic", "kind_of_order_is_decided_in_this_method": true, "net_moment_μB_per_formula_unit": 0.0, "site_moments_μB": {"Co": [2.59, -2.59]}, "with_spin_orbit": {"sizes_of_spin_moments_μB": {"Co": 2.58}}, "without_it_on_the_same_k_points": {"sizes_of_spin_moments_μB": {"Co": 2.59}}, "list_of_orders": [{"order": "the ground state's order (spins opposed in all of the Co–Co pairs at 5.43 Å, half at 5.59 Å and 2/3 at 5.75 Å)", "energy_meV_per_magnetic_atom": -8.5}, {"order": "spins opposed in none of the Co–Co pairs at 5.43 Å, half at 5.59 Å and 2/3 at 5.75 Å", "energy_meV_per_magnetic_atom": -5.6}, {"order": "spins opposed in all of the Co–Co pairs at 5.43 Å, all at 5.59 Å and none at 5.75 Å", "energy_meV_per_magnetic_atom": -2.9}, {"order": "spins opposed in none of the Co–Co pairs at 5.43 Å, all at 5.59 Å and 2/3 at 5.75 Å", "energy_meV_per_magnetic_atom": -2.4}, {"order": "parallel spins", "energy_meV_per_magnetic_atom": 0}]}, "ground_state": {"method": "r²SCAN+U", "program": "dft", "energy_above_hull_meV_per_atom": 74}, "notes_on_the_results": {"notes": ["By their coarse meshes of k-points, the list's energies can be several meV off.", "Spins are opposed in all of the Co–Co pairs at 5.43 Å and in half at 5.59 Å. The spins form alternating (1 1 −1) layers, 3.9 Å apart.", "This is the lowest state found from nine collinear starts. The list's distances and energies, per Co, are from rougher runs with fewer k-points, on the structure relaxed from parallel spins. With the full k-points, and relaxed only where that promised a gain, this state lies 8.5 meV per Co below parallel spins. Relaxing this order promised next to no gain, so its structure is the one to which the parallel start relaxed. The list leaves out further states, from −2.3 up.", "The electrons with a U may settle in several states, and this is the lowest that a search found in this cell."]}}